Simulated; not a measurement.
{"formula": "MgMn5Br12", "space_group": "C2/m", "property": "magnetic ground state among collinear orders", "method": {"name": "r²SCAN+U+rVV10 (U = 1.7 eV on Mn)", "program": "dft", "known_error": "On oxides and halides with a U in our tests, it told rightly whether a magnet has a net moment or is an antiferromagnet in 158 of 184, missed measured ordered moments by 0.3 μB on average, and gave an order to 10 of 11 that really have none. Its competing phases and elements may have used any of our builds. Put on one zero, their energies agreed within 0.13 meV per atom in nine of ten, but about one magnetic run in fifty ended in another state."}, "notes": ["The moments are spins alone, and a site's is that within a sphere whose radius is about 0.4 of its atom's shortest bond.", "A label such as Mn1 counts that element's sites, in the structure's order.", "In our tests on five chlorides and bromides, the gap in r²SCAN with a U was up to 1.5 eV too narrow."], "caution": "Some of these results are doubtful; see the notes after them.", "structure": {"cell": {"a": 6.678, "b": 11.568, "c": 12.71, "beta": 100.08}, "sites": [["Mg", "2a", 0, 0, 0], ["Mn", "2d", 0, 0.5, 0.5], ["Mn", "4g", 0, 0.3333, 0], ["Mn", "4h", 0, 0.1667, 0.5], ["Br", "4i", 0.2072, 0, 0.6214], ["Br", "4i", 0.3709, 0, 0.1206], ["Br", "8j", 0.1252, 0.1654, 0.8794], ["Br", "8j", 0.2071, 0.3333, 0.6214]], "relaxed_in": "r²SCAN+U+rVV10 (U = 1.7 eV on Mn)", "starting_structure": "a guess, made by putting other elements into another crystal's structure, and relaxing or resizing it with learned potentials"}, "values": {"magnetic_order": "ferrimagnetic", "kind_of_order_is_decided_in_this_method": false, "net_moment_μB_per_formula_unit": 5.0, "magnetisation_T": 0.12, "site_moments_μB": {"Mn1": 4.57, "Mn2": -4.56, "Mn3": 4.57, "Br1": 0.07, "Br2": -0.04, "Br3": -0.04, "Br4": 0.07}, "list_of_orders": [{"order": "the ground state's order (spins opposed in none of the Mn1–Mn3 pairs at 3.86 Å and all of the Mn1–Mn2 pairs at 6.64 Å)", "energy_meV_per_magnetic_atom": -0.7}, {"order": "spins opposed in none of the Mn1–Mn3 pairs at 3.86 Å and half of the Mn1–Mn2 pairs at 6.64 Å", "energy_meV_per_magnetic_atom": -0.3}, {"order": "spins opposed in 1/3 of the Mn1–Mn3 pairs at 3.86 Å and half of the Mn1–Mn2 pairs at 6.64 Å", "energy_meV_per_magnetic_atom": -0.3}, {"order": "parallel spins", "energy_meV_per_magnetic_atom": 0}, {"order": "spins opposed in all of the Mn1–Mn3 pairs at 3.86 Å and none of the Mn1–Mn2 pairs at 6.64 Å", "energy_meV_per_magnetic_atom": 0.4}]}, "ground_state": {"method": "r²SCAN+U+rVV10", "program": "dft", "energy_above_hull_meV_per_atom": 0}, "notes_on_the_results": {"notes": ["By their coarse meshes of k-points, the list's energies can be several meV off.", "The magnetic order is undecided, since the lowest states are too close to rank with confidence. One of them has opposed spins and no net moment, and the values are for another. Spins are parallel out to 3.86 Å, and opposed in all of the Mn1–Mn2 pairs at 6.64 Å and in all of the Mn2–Mn3 pairs at 6.64 Å.", "This is the lowest state found from 34 collinear starts. The list's distances and energies, per Mn, are from rougher runs with fewer k-points, on the structure relaxed from parallel spins. With the full k-points, and relaxed only where that promised a gain, this state lies 0.7 meV per Mn below parallel spins. Relaxing this order promised next to no gain, so its structure is the one to which the parallel start relaxed. The gap depends on the order: in r²SCAN+U+rVV10 and on the same k-points, another state, with opposed spins and no net moment, has a gap that is 0.38 eV wider. The list leaves out further states, from −0.2 up."]}}